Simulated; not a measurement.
{"subject": "Segregation of Al in place of Cu to the coincidence interface of Al-terminated θ-CuAl2(001) with O-terminated α-quartz SiO2(0001)", "series": ["Guests in place of Cu at the coincidence interface of Al-terminated θ-CuAl2(001) with O-terminated α-quartz SiO2(0001), in which the guest changes", "Al in place of Cu at the interfaces of CuAl2 (θ phase), in which the other material or the faces that meet changes"], "method": "Plane-wave PAW r²SCAN, at a cutoff of 540 eV, with no spin–orbit coupling, zero-point energy or entropy. The periodic cell has 175 sites and one guest for every 1.08 nm² of the interface, 8.5 Å from its images. Its size is fixed, and its second interface, whose atoms are held, is 12.2 Å away across the CuAl2. The learned potential PET-MAD proposed forms at the interface from 35 starts. r²SCAN relaxed 6 of those forms, mostly the likeliest to be lowest. The perfect crystal, in a cell of 96 sites, was searched likewise. A guest beside a vacancy wasn't tried, and a large one may lie lower there. Nor was it tried on the sites of the SiO2 or inside that, where it may lie lower. Relaxations ran to 0.015 eV/Å, looser than the program's default, on 4 k-points with a Gaussian smearing of 0.25 eV. Each energy is a single point on 22 k-points, at a smearing of 0.15 eV, with a search for lower electronic states, extrapolated to no smearing. In those the program solves a few k-points and interpolates to the rest, which isn't its default, and the search's trials take a coarser mesh. The other cells' meshes are about as dense. The other methods are such single points on r²SCAN's lowest structures, scaled to their own volume of CuAl2: PBEsol (510 eV, lengths × 1.0011) and RPBE (510 eV, lengths × 1.0199). Neighbours are an element's atoms up to 1.25 times as far as its nearest. A Bader charge is left out where the program warned that the basins are ill-defined. A segregation energy is a form's energy less that of the guest's lowest form in the perfect crystal, so a negative one means that the interface binds it. Whether the guest would dissolve or precipitate isn't tested.", "known_errors": "In our tests on 6 cases at interfaces, twice the area moved the lowest segregation energy by 0.04 eV on average (8% of the mean size, and at most 0.11 eV), and the change in the work of separation by 0.07 eV on average (8% of the mean size, and at most 0.18 eV). Harder searches on other potentials found a form over 0.05 eV lower, in the bulk or at the interface, in none of 20 random cases, and on the faces in 4 of 20. None of those tests had a compound wire or SiO2. ", "lab_check": "Too few measurements could be compared to pass or fail our segregation energies at interfaces. Against the only one, a loosely measured enthalpy at Al's interface with Al₂O₃, r²SCAN bound the guest too weakly, by 57% of the measured size.", "clean_interface": {"method": "r²SCAN", "surface_cells_of_wire_and_partner": [3, 5], "angle_between_their_shortest_lattice_vectors_deg": 15.0, "wire_strain_percent": 0, "partner_principal_strains_percent": [3.5, -0.4], "wire_thickness_A": 12.2, "partner_thickness_A": 10.4, "wire_atoms_in_a_full_layer": 18, "wire_atoms_added_at_the_interface": 0, "wires_outer_layers": [{"atoms": 18, "spacing_from_the_partners_first_layer_A": 1.9}], "pairs_across_the_interface": {"Al-O": {"shortest_A": 1.76, "within_2.24_A": {"pairs_per_nm2": 16.7, "mean_A": 1.89}}, "Al-Si": {"shortest_A": 2.87}, "Cu-O": {"shortest_A": 3.07}, "Cu-Si": {"shortest_A": 4.09}}, "work_of_separation_J_m2": 5.77, "work_of_adhesion_against_a_perfect_face_J_m2": 5.77, "work_of_parting_one_layer_within_the_wire_J_m2": 2.42, "bonds_that_the_partners_bare_face_formed_A": {"O-O": [1.45, 1.6, 1.61, 1.61]}, "partner": "Every layer of it has distorted, by 0.38 to 1.07 Å.", "found_by": "learned potentials' searches over translations and the number of the wire's formula units, with the lowest forms relaxed in r²SCAN. The orientation and termination were chosen, and the interface was kept sharp."}, "in_the_perfect_crystal": [{"form": "in place of Cu", "r²SCAN": {"site_without_the_guest": {"neighbours": "2 Cu at a mean 2.40 Å and 8 Al at a mean 2.56 Å", "Voronoi_volume_A3": 12.1}, "guest_to_neighbours_A": {"Cu": [2.37, 2.37], "Al": [2.66, 2.66, 2.66, 2.66, 2.66, 2.67, 2.67, 2.67]}, "guest_Voronoi_volume_A3": 13.3, "largest_move_of_the_host_A": 0.11, "guest_Bader_charge_e": 0.18}}], "at_the_interface": [{"form": "in place of Cu, 1.9 Å from the plane (the roomiest site)", "such_places_per_nm2": 0.93, "r²SCAN": {"site_without_the_guest": {"neighbours": "8 Al at a mean 2.65 Å, 1 Cu at a mean 2.55 Å and 3 O at a mean 3.52 Å", "Voronoi_volume_A3": 15.7}, "guest_to_neighbours_A": {"Cu": [2.52], "Al": [2.62, 2.74, 2.75, 2.76, 2.78, 2.87, 2.88, 2.9], "O": [3.28, 3.51, 3.84, 4.06, 4.1]}, "guest_Voronoi_volume_A3": 17.8, "largest_move_of_the_host_A": 0.26, "segregation_energy_eV": -0.23}}, {"form": "in place of Cu, 1.9 Å from the plane", "such_places_per_nm2": 0.93, "r²SCAN": {"site_without_the_guest": {"neighbours": "7 Al at a mean 2.59 Å and 1 Cu at a mean 2.58 Å", "Voronoi_volume_A3": 15.6}, "guest_to_neighbours_A": {"Cu": [2.54], "Al": [2.61, 2.67, 2.7, 2.72, 2.75, 2.77, 2.84, 3.11]}, "guest_Voronoi_volume_A3": 17.6, "largest_move_of_the_host_A": 0.22, "segregation_energy_eV": -0.16}}, {"form": "in place of Cu, 2.1 Å from the plane", "such_places_per_nm2": 0.93, "r²SCAN": {"site_without_the_guest": {"neighbours": "7 Al at a mean 2.58 Å, 1 Cu at a mean 2.49 Å and 4 O at a mean 3.64 Å", "Voronoi_volume_A3": 15.2}, "guest_off_that_site_A": 0.43, "guest_to_neighbours_A": {"Cu": [2.46], "Al": [2.59, 2.59, 2.73, 2.74, 2.79, 2.85, 2.87, 3.05], "O": [3.34, 3.46, 3.48]}, "guest_Voronoi_volume_A3": 17.3, "largest_move_of_the_host_A": 0.43, "segregation_energy_eV": -0.13}}, {"form": "in place of Cu, 2.3 Å from the plane", "such_places_per_nm2": 0.93, "r²SCAN": {"site_without_the_guest": {"neighbours": "1 Cu at a mean 2.37 Å, 7 Al at a mean 2.46 Å and 3 O at a mean 3.41 Å", "Voronoi_volume_A3": 12.9}, "guest_off_that_site_A": 0.32, "guest_to_neighbours_A": {"Cu": [2.38], "Al": [2.54, 2.61, 2.62, 2.66, 2.68, 2.7, 2.73], "O": [3.27, 3.27, 3.77]}, "guest_Voronoi_volume_A3": 16.1, "largest_move_of_the_host_A": 0.45, "segregation_energy_eV": 0.23}}, {"form": "in place of Cu, 2.2 Å from the plane", "such_places_per_nm2": 0.93, "r²SCAN": {"site_without_the_guest": {"neighbours": "8 Al at a mean 2.51 Å, 1 Cu at a mean 2.43 Å and 3 O at a mean 3.39 Å", "Voronoi_volume_A3": 12.6}, "guest_to_neighbours_A": {"Cu": [2.34], "Al": [2.55, 2.56, 2.58, 2.61, 2.65, 2.72, 2.73, 2.75], "O": [3.22, 3.3, 3.96]}, "guest_Voronoi_volume_A3": 14.4, "largest_move_of_the_host_A": 0.28, "segregation_energy_eV": 0.54}}, {"form": "in place of Cu, 2.4 Å from the plane (the tightest site)", "such_places_per_nm2": 0.93, "r²SCAN": {"site_without_the_guest": {"neighbours": "1 Cu at a mean 2.30 Å, 8 Al at a mean 2.48 Å and 2 O at a mean 3.10 Å", "Voronoi_volume_A3": 11.6}, "guest_to_neighbours_A": {"Cu": [2.24], "Al": [2.45, 2.55, 2.55, 2.57, 2.58, 2.6, 2.64, 2.81]}, "guest_Voronoi_volume_A3": 13.1, "largest_move_of_the_host_A": 0.31, "segregation_energy_eV": 0.73}}], "lowest_form": {"segregation_energy_eV": {"r²SCAN": -0.23, "PBEsol": -0.24, "RPBE": -0.16}, "agreement": "The methods agree on the sign. In r²SCAN, PBEsol and RPBE the interface binds the guest. They span 0.08 eV, or 33% of the largest."}, "cohesion": {"method": "The cell is parted between its two materials by 13 Å of vacuum, with a dipole correction, and relaxed. The change in the work of separation is the guest's energy on the faces less that in its lowest form at the interface (Rice and Wang's measure), so a positive one strengthens it and a negative one embrittles it. This is ideal brittle parting, with no plasticity, and it matters only as far as the guest gathers there. r²SCAN relaxed 3 of the potential's forms on the faces. The two materials stay joined at the cell's second interface.", "lab_check": "This sort missed its lab check, of the sign of a guest's effect on adhesion. With the guest in the lowest form that counted on either face, r²SCAN (in some cases r²SCAN+rVV10) had the right sign in 12 of 13 cases where it lowers a measured adhesion, and in 6 of 11 where it raises one (3 of 11 before we found values on oxides' faces unsound, and stopped counting them). With the guest kept on the wire's face those were 9 of 13 and 9 of 11. Most of the measurements are loose, and a bare face can be far more reactive than a real one.", "doubts": ["The bare oxygen-rich face is far more reactive than a real one, and the lowest way of pairing its oxygens wasn't searched for.", "Some of these results are doubtful; see the notes after them."], "with_the_guest_on_the_face_of_the_wire": {"form": "in place of Cu, 0.7 Å beneath the outermost plane of the face of CuAl2, though open to the vacuum", "r²SCAN": {"site_without_the_guest": {"neighbours": "1 Cu at a mean 2.46 Å and 8 Al at a mean 2.55 Å", "Voronoi_volume_A3": 14.2}, "guest_to_neighbours_A": {"Cu": [2.57], "Al": [2.64, 2.65, 2.66, 2.66, 2.76, 2.77, 2.82, 2.83]}, "largest_move_of_the_host_A": 0.3, "change_in_work_function_eV": -0.03, "segregation_energy_eV": -0.09}, "change_in_work_of_separation_eV_per_guest": {"r²SCAN": 0.14, "PBEsol": 0.17, "RPBE": 0.13}, "at_this_coverage": {"r²SCAN": {"J_m2": 0.02, "percent_of_the_clean_work": 0.4}}, "agreement": "The methods agree on the sign. In r²SCAN, PBEsol and RPBE it raises the work of this parting, which may not be the easiest. They span 0.04 eV, or 24% of the largest."}, "with_the_guest_on_the_face_of_the_other_material": "No value is given. That parting may be the easier one.", "notes_on_the_results": {"doubts": ["In r²SCAN, PBEsol and RPBE, on the faces, the cell without the guest is magnetic, and the guest can change its moments.", "The clean CuAl2 parts more easily within itself, so this isn't where the joint would break, and its own atoms may also gain by staying on the other face.", "So its faces are metastable, and the value of a guest that disturbs them is unsure by up to about 2.6 eV."]}}, "structure": {"about": "The lowest form at the interface, relaxed in r²SCAN, in Å, from the guest outwards. The interface is normal to z.", "cell": [[6.001, 6.001, 0.0], [-12.001, 6.001, 0.0], [0.117, 0.661, 22.618]], "atoms": "Al 0.00 0.00 0.00; Cu 0.15 -0.12 -2.51; Al 1.91 1.35 1.16; Al -1.95 -1.21 -1.50; Al -0.58 -2.61 0.61; Al -1.44 1.89 1.42; Al -0.70 2.16 -1.60; Al 1.81 -1.72 1.42; Al 1.28 -2.14 -1.44; Al 2.30 0.73 -1.61; O 2.39 -0.09 2.25; O -1.42 -2.23 2.30; O 1.08 -2.16 2.98; Al -3.04 -1.99 1.53; Al -3.87 0.30 0.94; O -0.49 3.36 2.23; Cu -2.69 3.04 -0.26; Si -0.40 -1.96 3.54; O -2.31 1.70 2.92; O 1.97 2.71 2.45; Al -3.75 0.90 -1.63; O -0.73 -0.48 4.10; Cu 3.33 2.58 -0.38; Al -1.88 0.80 -3.82; Cu 3.24 -3.06 -0.11; Al -0.61 -4.04 -1.82; Al 1.13 1.93 -3.90; Al -0.80 -2.17 -3.94; Al 2.22 -1.12 -3.86; Si 0.66 3.07 3.37; Al 4.23 -1.15 -1.54; O 0.45 1.83 4.36; Al 1.39 -4.49 0.80; Cu -2.77 2.91 -2.75; Al 4.76 0.83 0.62; Si 3.71 -0.26 3.22; Al -1.05 4.69 1.07; Cu 0.20 -0.15 -5.01; Cu 3.20 2.81 -2.80; Si -0.07 0.53 5.17; Cu 3.22 -3.13 -2.69; O 4.88 -0.31 2.09; Al -4.67 -2.10 -1.45; Si -3.77 1.68 3.54; O -4.80 1.22 2.34; Al -1.76 4.98 -1.65; Al -3.74 -1.12 -3.99; Al -0.74 3.86 -3.99; O -0.71 -2.97 4.76; Al 5.24 -1.92 0.94; O 3.75 0.99 4.21; O 3.81 -1.66 3.99; Cu -5.77 -0.06 -0.46; Al 1.18 -4.05 -3.97; Al 4.15 0.77 -3.98; Al 2.33 -5.18 -1.63; O 1.13 -0.29 5.92; O -3.75 0.59 4.73; Al -4.07 4.69 0.79; Al -4.84 3.74 -1.76; O 3.05 -4.18 3.75; Cu 6.36 -0.27 -0.60; Cu -5.75 -0.10 -2.85; Al -0.86 1.81 -6.12; O -1.13 1.02 6.27; Al 2.28 0.68 -6.08; Al -4.82 1.92 -4.05; Cu -2.83 2.91 -5.20; Al -1.90 -0.99 -6.24; Si 3.47 -3.02 4.79; Al -6.35 1.49 1.37; O -4.32 3.09 4.14; O -5.09 -1.58 4.18; Cu -2.85 -3.13 -5.31; Al 1.20 -2.13 -6.35; Cu 3.20 -3.14 -5.14; O 2.31 -2.69 5.85; Cu 6.23 -0.14 -2.90; Al 5.27 -2.24 -3.91; Si -4.65 -0.57 5.37; Si 1.64 -1.56 6.79; Si 3.21 -5.66 3.14; Al -6.81 1.88 -1.54; Si 4.51 1.79 5.40; O -2.55 3.28 6.04; O -2.87 5.25 4.32; Al -3.72 4.97 -4.02; Al -0.74 -4.08 -6.19; Cu 0.17 -0.13 -7.50; Si -3.63 4.11 5.19; Al -3.81 0.96 -6.50; Al 4.33 -1.25 -6.14; Si -1.97 2.15 7.05; O -3.83 -1.37 6.48; O 3.43 2.31 6.47; O -7.40 0.17 2.29; Cu -5.77 -0.09 -5.23; O 0.45 -2.32 7.58; O 4.81 -3.53 5.53; Cu 6.25 -0.09 -5.25; Al -1.87 5.02 -6.21; O 5.57 0.78 6.04; O 8.03 0.12 2.02; Al -4.94 -2.19 -6.31; O 2.76 -0.99 7.82; Al 2.13 -5.05 -6.38; O -5.99 0.10 5.94; Si -3.19 -2.52 7.41; O -3.17 1.37 7.80; O -0.98 2.96 8.03; Cu -2.74 3.22 -7.66; O -2.02 -1.85 8.32; Al -7.79 0.88 -4.00; Al 3.16 -0.56 -8.23; Cu 3.13 -3.06 -7.72; Al -4.88 3.89 -6.36; Al -0.42 2.23 -8.64; Al -0.55 -2.85 -8.46; O 1.65 2.84 8.32; Cu 3.46 1.87 -8.05; Si -0.50 -2.01 8.87; Cu 1.35 -1.70 -9.10; Al -1.44 -0.27 -9.27; Si -6.70 1.38 6.62; O 0.18 -0.70 9.49; Si 6.43 -0.14 7.03; Si 0.23 2.99 9.09; O 7.27 -1.22 6.16; Si 3.97 -0.58 8.77; Cu -5.82 -0.23 -7.72; O 5.38 -0.87 8.03; O -5.68 2.16 7.59; Al -6.89 1.84 -6.62; Si -4.46 1.90 8.63; Cu -4.41 -2.54 -8.65; O 3.86 0.95 9.25; Cu 5.32 -2.00 -8.39; Cu -2.66 1.84 -9.65; Al -4.87 2.36 -8.65; Al -4.06 -0.15 -9.42; Al 1.96 1.17 -10.00; O 0.00 1.81 10.15; Si 2.92 -5.16 8.50; Al 1.78 -4.30 -9.38; O 3.28 -3.75 9.21; O -0.52 -3.18 9.99; Cu -2.43 -2.46 -10.05; O -3.94 3.24 9.33; Al 5.40 0.41 -9.20; Si 0.14 0.32 10.76; O 0.19 4.38 9.90; O 7.44 0.81 7.87; O -7.99 0.72 7.32; Al -1.98 4.44 -9.81; O -5.06 0.86 9.69; O 1.34 -0.28 -10.91; O 3.91 -1.42 10.20; O -1.25 -0.78 -10.98; Cu 7.52 -0.85 -8.60; O -2.93 5.64 9.54; Si 3.48 -2.99 10.62; Si 4.38 1.77 10.56; O -4.28 -1.15 -10.89; Cu -8.42 0.32 -8.22; O 3.06 1.87 -11.29; Si -3.70 4.47 10.35; O 2.12 -3.86 -11.06; O -2.79 3.45 -11.07; Al -6.82 1.01 -9.83; Si -5.41 -0.32 10.74; O 4.94 0.04 -10.99; Al 5.29 -1.88 -10.90; O 4.77 -3.81 -11.15; O 6.86 -1.08 10.85; O -6.82 -0.54 -10.93"}, "run_times": ["relaxations with the learned potential PET-MAD, which propose the guest's sites, 3 runs (96 to 175 atoms): 31 to 727 s each on 16 vCPUs (AMD EPYC).", "r²SCAN relaxation, 10 runs (96 to 175 atoms): 90 to 424 s each on 8 vCPUs (AMD EPYC, Intel Xeon).", "r²SCAN single point, with a search for lower electronic states, in the DFT code, 2 runs (96 atoms): 303 to 520 s each on 8 vCPUs (AMD EPYC).", "PBEsol stresses of the perfect crystal, for its lattice, in the DFT code (6 atoms): 51 s on 16 vCPUs (AMD EPYC).", "PBEsol single point, with a search for lower electronic states, in the DFT code, 2 runs (96 atoms): 140 to 219 s each on 8 vCPUs (AMD EPYC, Intel Xeon).", "RPBE stresses of the perfect crystal, for its lattice, in the DFT code (6 atoms): 49 s on 16 vCPUs (AMD EPYC).", "RPBE single point, with a search for lower electronic states, in the DFT code, 2 runs (96 atoms): 136 to 280 s each on 8 vCPUs (AMD EPYC).", "r²SCAN single point, with a search for lower electronic states, in the DFT code, 2 runs (175 atoms): 40 to 96 s each on one H100.", "r²SCAN single point, with a search for lower electronic states, in the DFT code, 6 runs (175 atoms): 614 to 678 s each on 16 vCPUs (AMD EPYC).", "PBEsol single point, with a search for lower electronic states, in the DFT code (175 atoms): 416 s on 16 vCPUs (AMD EPYC).", "PBEsol single point, with a search for lower electronic states, in the DFT code, 4 runs (175 atoms): 20 to 62 s each on one H200.", "RPBE single point, with a search for lower electronic states, in the DFT code (175 atoms): 367 s on 16 vCPUs (AMD EPYC).", "RPBE single point, with a search for lower electronic states, in the DFT code (175 atoms): 30 s on one H100.", "r²SCAN relaxation (175 atoms): 36 s on one H200.", "r²SCAN relaxation, 4 runs (175 atoms): 909 to 1,456 s each on 16 vCPUs (AMD EPYC, Intel Xeon).", "r²SCAN single point, with a search for lower electronic states, in the DFT code, 3 runs (175 atoms): 82 to 97 s each on one H200.", "RPBE single point, with a search for lower electronic states, in the DFT code, 3 runs (175 atoms): 57 to 72 s each on one H200."]}